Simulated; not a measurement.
{"material": "amorphous Sc₂O₃ on SiGe₃", "family": "amorphous insulators on silicon, germanium and other cubic channels", "design": {"channel": "SiGe3", "host": "Sc", "guest": null, "share": 0.5, "nitrogen": 0}, "what": "one periodic stack of partly crystallised Sc₂O₃ and SiGe₃(001), with two interfaces", "formula": "Sc50Ge64O91Si24", "method": "A stack is periodic, with two abrupt interfaces on SiGe₃(001), and has no native oxide, interlayer, hydrogen or fixed charge. The insulator has just enough extra anions to take the electrons of the faces' cut bonds. The channel is an unstrained, ordered cell of eight atoms, and not a random alloy. The insulator was melted and quenched between the faces by the learned potential PET-MAD, with every mass set to 25 u, under restraints that keep the channel whole, its back bonds free of anions, the anions apart and the film unpolarised. Then r²SCAN relaxed it for up to about eight steps at one k-point, with the channel's inner planes held, and lined up the two sides by the potentials at their atoms. The insulator's edges are medians over 6 cells of the glass alone, which PET-MAD quenched and r²SCAN relaxed. They are from PBE0 with 1/ε∞ of exact exchange, in one snapshot of PET-MAD's zero-point and 300 K vibrations. The channel's edges are HSE06's at r²SCAN's lattice, with the valence edge raised as spin–orbit coupling raises r²SCAN's. The code is our DFT code, but for the channel's lattice and spin–orbit shift and the glass's ε∞, which are VASP's.", "check_against_measurements": {"summary": "This method failed its check, against internal photoemission from one group on 12 channels and photoemission from seven groups on silicon. Between channels, a change in the insulator's conduction edge over the channel's valence edge was 0.68 eV off (root mean square), where 0.5 was allowed and predicting no change gives 0.70. A change of insulator was 0.69 eV off for electrons, against 0.64, and 0.87 for holes, against 0.92. Without silica, both were about twice as far off as predicting no change. Against internal photoemission, the conduction edges of insulators other than silica lay 0.5 eV too low on silicon, on average, and 0.5 eV too high on germanium. Barriers for holes were 0.7 eV too high on average, and Al₂O₃'s and HfO₂'s on silicon 0.9 to 2.3 eV too high. Nine of the alloy channels weren't compared, SiGe among them. The channel's gap, which the barrier for electrons subtracts, is unchecked, as are the density, the permittivity and the bonds.", "properties": {}}, "caveats": ["The potential feels no long-range field, and it sets where the ions near the interface end up, and so the interface's dipole. Melting eight pairs again in r²SCAN moved their mean barriers by up to 0.7 eV, and the standard errors leave that out.", "A stack has a gap if r²SCAN gives it over 0.3 eV at its one k-point. The others are averaged in, and the mean is unsound if they are the majority.", "By our own rule, a cell is partly crystallised if its cations' strongest Bragg peak is over half a perfect crystal's. Glassy ones have 0.15 to 0.4 of it, and some lie between.", "The hybrid's gaps of these glasses can miss those of real films by about 2 eV either way. Silica's is 9.9 eV against a measured 8.9 (Afanas'ev and Stesmans, 2000)."], "this_stack": {"electron_barrier_ev": 1.709, "hole_barrier_ev": 3.25, "r2scan_gap_at_one_k_point_ev": 1.143}, "mean_of_all_stacks": {"electron_barrier_ev": 2.177, "hole_barrier_ev": 2.783, "percent_with_a_gap": 90.0}, "partly_crystallised": true, "strongest_bragg_peak_of_the_cations": 0.512, "mean_atom_of_the_channel_faces": {"bonds_to_insulator_anions": 2.062, "bonds_to_insulator_cations": 0.0, "bonds_along_the_face": 0.0, "share_with_under_four_bonds": 0.0}, "largest_force_left_ev_angstrom": 0.951, "quench_ps": 13.8, "structure_from_learned_potential": {"lattice_angstrom": [[11.229, 0.0, 0.0], [0.0, 11.229, 0.0], [0.0, 0.0, 30.46]], "sites_fractional": [["Ge", 0.9939, 0.9704, 0.4614], ["Ge", 0.2437, 0.3373, 0.4787], ["Ge", 0.9765, 0.4782, 0.4584], ["Ge", 0.2554, 0.7772, 0.4593], ["Ge", 0.4539, 0.993, 0.4574], ["Ge", 0.7577, 0.2713, 0.4601], ["Ge", 0.4837, 0.4564, 0.465], ["Ge", 0.7742, 0.7625, 0.4674], ["Ge", 0.334, 0.1343, 0.414], ["Ge", 0.374, 0.6183, 0.4219], ["Ge", 0.873, 0.1186, 0.4198], ["Ge", 0.8691, 0.6266, 0.4142], ["Si", 0.1257, 0.3737, 0.4149], ["Si", 0.1246, 0.8769, 0.4086], ["Si", 0.6211, 0.3709, 0.4112], ["Si", 0.6244, 0.8802, 0.4229], ["Si", 0.2461, 0.9971, 0.3652], ["Si", 0.2488, 0.501, 0.3711], ["Si", 0.7453, 0.9975, 0.3725], ["Si", 0.7458, 0.4985, 0.3692], ["Ge", 0.9999, 0.2437, 0.3713], ["Ge", 0.9992, 0.7461, 0.3681], ["Ge", 0.4912, 0.2401, 0.3698], ["Ge", 0.5036, 0.7489, 0.374], ["Ge", 0.1264, 0.1236, 0.3226], ["Ge", 0.3736, 0.3764, 0.3226], ["Ge", 0.1264, 0.6236, 0.3226], ["Ge", 0.3736, 0.8764, 0.3226], ["Ge", 0.6264, 0.1236, 0.3226], ["Ge", 0.8736, 0.3764, 0.3226], ["Ge", 0.6264, 0.6236, 0.3226], ["Ge", 0.8736, 0.8764, 0.3226], ["Ge", 0.0014, 0.9986, 0.2755], ["Ge", 0.2486, 0.2514, 0.2755], ["Ge", 0.0014, 0.4986, 0.2755], ["Ge", 0.2486, 0.7514, 0.2755], ["Ge", 0.5014, 0.9986, 0.2755], ["Ge", 0.7486, 0.2514, 0.2755], ["Ge", 0.5014, 0.4986, 0.2755], ["Ge", 0.7486, 0.7514, 0.2755], ["Ge", 0.3736, 0.1236, 0.2294], ["Ge", 0.3736, 0.6236, 0.2294], ["Ge", 0.8736, 0.1236, 0.2294], ["Ge", 0.8736, 0.6236, 0.2294], ["Si", 0.1264, 0.3764, 0.2294], ["Si", 0.1264, 0.8764, 0.2294], ["Si", 0.6264, 0.3764, 0.2294], ["Si", 0.6264, 0.8764, 0.2294], ["Si", 0.2486, 0.9986, 0.1843], ["Si", 0.2486, 0.4986, 0.1843], ["Si", 0.7486, 0.9986, 0.1843], ["Si", 0.7486, 0.4986, 0.1843], ["Ge", 0.0014, 0.2514, 0.1843], ["Ge", 0.0014, 0.7514, 0.1843], ["Ge", 0.5014, 0.2514, 0.1843], ["Ge", 0.5014, 0.7514, 0.1843], ["Ge", 0.1264, 0.1236, 0.1382], ["Ge", 0.3736, 0.3764, 0.1382], ["Ge", 0.1264, 0.6236, 0.1382], ["Ge", 0.3736, 0.8764, 0.1382], ["Ge", 0.6264, 0.1236, 0.1382], ["Ge", 0.8736, 0.3764, 0.1382], ["Ge", 0.6264, 0.6236, 0.1382], ["Ge", 0.8736, 0.8764, 0.1382], ["Ge", 0.0016, 0.9994, 0.0899], ["Ge", 0.25, 0.2499, 0.0903], ["Ge", 0.002, 0.4982, 0.0867], ["Ge", 0.2498, 0.7506, 0.0894], ["Ge", 0.5065, 0.9978, 0.0881], ["Ge", 0.7517, 0.2485, 0.0872], ["Ge", 0.5044, 0.4948, 0.0921], ["Ge", 0.7567, 0.7487, 0.0901], ["Ge", 0.3789, 0.1284, 0.0428], ["Ge", 0.3765, 0.6153, 0.0469], ["Ge", 0.8793, 0.1192, 0.0396], ["Ge", 0.8748, 0.6252, 0.0383], ["Si", 0.132, 0.3719, 0.0417], ["Si", 0.1278, 0.8789, 0.0433], ["Si", 0.627, 0.3801, 0.0428], ["Si", 0.6469, 0.8805, 0.0435], ["Si", 0.2347, 0.0213, 0.0013], ["Si", 0.2718, 0.4797, 0.999], ["Si", 0.7823, 0.9777, 0.9915], ["Si", 0.7246, 0.5184, 0.9958], ["Ge", 0.0217, 0.2333, 0.9914], ["Ge", 0.9966, 0.7712, 0.9911], ["Ge", 0.4832, 0.2771, 0.9938], ["Ge", 0.529, 0.7299, 0.0075], ["Sc", 0.0518, 0.3574, 0.5625], ["O", 0.4025, 0.3122, 0.4707], ["O", 0.0452, 0.036, 0.8948], ["O", 0.5391, 0.4344, 0.5196], ["O", 0.7338, 0.6297, 0.6948], ["O", 0.7214, 0.0468, 0.9518], ["O", 0.2674, 0.4676, 0.882], ["O", 0.5188, 0.2352, 0.9391], ["Sc", 0.3163, 0.4852, 0.7614], ["O", 0.1343, 0.4677, 0.7838], ["Sc", 0.2104, 0.0884, 0.9096], ["Sc", 0.4141, 0.3361, 0.8885], ["O", 0.9255, 0.6938, 0.5757], ["Sc", 0.9753, 0.5257, 0.8217], ["O", 0.2295, 0.5178, 0.7012], ["Sc", 0.469, 0.8299, 0.5575], ["O", 0.4232, 0.653, 0.5472], ["O", 0.2582, 0.2395, 0.8888], ["O", 0.1327, 0.2472, 0.6114], ["O", 0.4557, 0.3853, 0.7341], ["O", 0.7888, 0.038, 0.7111], ["O", 0.4416, 0.4671, 0.6217], ["Sc", 0.0516, 0.8471, 0.5525], ["Sc", 0.1755, 0.1729, 0.6703], ["O", 0.2018, 0.5625, 0.9657], ["Sc", 0.0436, 0.6111, 0.6176], ["O", 0.7893, 0.2382, 0.876], ["Sc", 0.2476, 0.6135, 0.5443], ["O", 0.0428, 0.7598, 0.7577], ["O", 0.3465, 0.26, 0.6558], ["Sc", 0.1825, 0.7412, 0.7985], ["O", 0.9378, 0.4675, 0.5985], ["Sc", 0.2728, 0.08, 0.5405], ["O", 0.6856, 0.0429, 0.8429], ["O", 0.4755, 0.7783, 0.9564], ["O", 0.2912, 0.9714, 0.9551], ["O", 0.4319, 0.7704, 0.6257], ["O", 0.1596, 0.9888, 0.5826], ["O", 0.0481, 0.0451, 0.6613], ["O", 0.8289, 0.2679, 0.7477], ["Sc", 0.0059, 0.0985, 0.5961], ["O", 0.6175, 0.6937, 0.8709], ["O", 0.6275, 0.5948, 0.7801], ["O", 0.788, 0.452, 0.9562], ["O", 0.1805, 0.2484, 0.5204], ["O", 0.8813, 0.8806, 0.9741], ["O", 0.1659, 0.7375, 0.5049], ["O", 0.8468, 0.3951, 0.4791], ["Sc", 0.3346, 0.6405, 0.6658], ["O", 0.0857, 0.9931, 0.5074], ["Sc", 0.504, 0.7141, 0.7644], ["Sc", 0.5044, 0.3542, 0.6746], ["O", 0.8015, 0.8331, 0.7626], ["O", 0.9656, 0.5655, 0.6759], ["O", 0.8983, 0.8558, 0.4879], ["Sc", 0.1046, 0.8817, 0.7086], ["O", 0.5324, 0.4729, 0.8863], ["O", 0.7181, 0.8649, 0.6403], ["Sc", 0.1983, 0.6146, 0.9026], ["O", 0.6037, 0.1202, 0.7696], ["Sc", 0.0652, 0.4617, 0.7205], ["Sc", 0.8852, 0.6996, 0.7223], ["Sc", 0.4849, 0.2685, 0.784], ["O", 0.6499, 0.3643, 0.7976], ["O", 0.5127, 0.2061, 0.8518], ["Sc", 0.6708, 0.9533, 0.7496], ["Sc", 0.2711, 0.886, 0.6242], ["Sc", 0.5017, 0.6338, 0.912], ["O", 0.0854, 0.6519, 0.8492], ["O", 0.4525, 0.0807, 0.5063], ["O", 0.828, 0.1575, 0.6329], ["O", 0.4735, 0.6444, 0.7028], ["O", 0.3429, 0.6495, 0.7843], ["Sc", 0.9711, 0.1747, 0.864], ["Sc", 0.8637, 0.3853, 0.9033], ["Sc", 0.9926, 0.1799, 0.759], ["Sc", 0.3908, 0.88, 0.9104], ["O", 0.1668, 0.742, 0.5911], ["O", 0.9343, 0.228, 0.557], ["Sc", 0.9394, 0.9102, 0.7933], ["O", 0.9536, 0.823, 0.6807], ["O", 0.3702, 0.0949, 0.7774], ["Sc", 0.6522, 0.5253, 0.8404], ["Sc", 0.7624, 0.251, 0.5778], ["O", 0.0122, 0.5021, 0.5154], ["Sc", 0.3874, 0.9736, 0.7275], ["O", 0.103, 0.8861, 0.8295], ["O", 0.2646, 0.4778, 0.5036], ["O", 0.3635, 0.8772, 0.4874], ["O", 0.6965, 0.2232, 0.5105], ["O", 0.0882, 0.281, 0.7136], ["Sc", 0.8622, 0.9635, 0.6571], ["Sc", 0.7668, 0.8051, 0.58], ["Sc", 0.5505, 0.5388, 0.5742], ["O", 0.6709, 0.6448, 0.6089], ["Sc", 0.0104, 0.8569, 0.886], ["O", 0.6181, 0.6104, 0.9781], ["O", 0.3432, 0.7158, 0.8902], ["O", 0.6295, 0.8614, 0.5474], ["O", 0.3688, 0.2183, 0.57], ["Sc", 0.4921, 0.0347, 0.829], ["O", 0.8959, 0.099, 0.8092], ["O", 0.2274, 0.7812, 0.6768], ["O", 0.6956, 0.3928, 0.6819], ["O", 0.7199, 0.4326, 0.5815], ["O", 0.9806, 0.2685, 0.9372], ["O", 0.1804, 0.4954, 0.5924], ["Sc", 0.6414, 0.1277, 0.9015], ["Sc", 0.5978, 0.7446, 0.663], ["Sc", 0.6775, 0.8608, 0.8543], ["O", 0.1126, 0.1856, 0.8146], ["O", 0.9141, 0.9379, 0.5873], ["O", 0.54, 0.9551, 0.8907], ["O", 0.2645, 0.8858, 0.7613], ["O", 0.3902, 0.9815, 0.5849], ["O", 0.897, 0.5296, 0.7602], ["O", 0.5642, 0.1831, 0.675], ["Sc", 0.7367, 0.1973, 0.807], ["O", 0.8624, 0.8546, 0.8532], ["Sc", 0.8477, 0.541, 0.5448], ["O", 0.5378, 0.8715, 0.7158], ["Sc", 0.7412, 0.2004, 0.6902], ["Sc", 0.5191, 0.237, 0.528], ["Sc", 0.7832, 0.518, 0.6434], ["Sc", 0.4585, 0.1267, 0.6226], ["Sc", 0.7266, 0.4644, 0.7458], ["O", 0.7497, 0.6676, 0.5133], ["O", 0.8223, 0.5145, 0.8577], ["O", 0.312, 0.9961, 0.8622], ["Sc", 0.2084, 0.0266, 0.8038], ["O", 0.145, 0.1235, 0.979], ["O", 0.0046, 0.368, 0.8565], ["O", 0.0618, 0.0147, 0.7535], ["O", 0.3725, 0.3907, 0.9758], ["Sc", 0.1871, 0.3499, 0.8404], ["O", 0.5915, 0.1966, 0.5864], ["O", 0.0593, 0.7521, 0.9376], ["O", 0.3034, 0.0245, 0.6727], ["O", 0.5578, 0.8713, 0.8015], ["Sc", 0.2959, 0.3535, 0.6044], ["O", 0.3514, 0.3598, 0.8109]]}, "structure_after_r2scan": {"lattice_angstrom": [[11.229, 0.0, 0.0], [0.0, 11.229, 0.0], [0.0, 0.0, 30.46]], "sites_fractional": [["Ge", 0.0049, 0.9775, 0.4591], ["Ge", 0.2324, 0.3519, 0.484], ["Ge", 0.9642, 0.4915, 0.4585], ["Ge", 0.2609, 0.778, 0.4571], ["Ge", 0.4467, 0.0029, 0.4577], ["Ge", 0.7551, 0.2726, 0.4576], ["Ge", 0.4878, 0.4681, 0.4623], ["Ge", 0.7747, 0.7851, 0.4671], ["Ge", 0.3282, 0.1428, 0.4133], ["Ge", 0.3778, 0.6255, 0.4195], ["Ge", 0.8784, 0.1244, 0.4197], ["Ge", 0.8613, 0.6385, 0.4146], ["Si", 0.1235, 0.392, 0.418], ["Si", 0.1299, 0.8785, 0.4073], ["Si", 0.6191, 0.3726, 0.4097], ["Si", 0.6232, 0.8951, 0.4229], ["Si", 0.2502, 0.0006, 0.3645], ["Si", 0.2511, 0.5047, 0.3706], ["Si", 0.75, 0.0024, 0.3718], ["Si", 0.7462, 0.5014, 0.3687], ["Ge", 0.006, 0.2519, 0.3723], ["Ge", 1.0, 0.7482, 0.3677], ["Ge", 0.4898, 0.2407, 0.3689], ["Ge", 0.5092, 0.7554, 0.3733], ["Ge", 0.1264, 0.1236, 0.3226], ["Ge", 0.3736, 0.3764, 0.3226], ["Ge", 0.1264, 0.6236, 0.3226], ["Ge", 0.3736, 0.8764, 0.3226], ["Ge", 0.6264, 0.1236, 0.3226], ["Ge", 0.8736, 0.3764, 0.3226], ["Ge", 0.6264, 0.6236, 0.3226], ["Ge", 0.8736, 0.8764, 0.3226], ["Ge", 0.0014, 0.9986, 0.2755], ["Ge", 0.2486, 0.2514, 0.2755], ["Ge", 0.0014, 0.4986, 0.2755], ["Ge", 0.2486, 0.7514, 0.2755], ["Ge", 0.5014, 0.9986, 0.2755], ["Ge", 0.7486, 0.2514, 0.2755], ["Ge", 0.5014, 0.4986, 0.2755], ["Ge", 0.7486, 0.7514, 0.2755], ["Ge", 0.3736, 0.1236, 0.2294], ["Ge", 0.3736, 0.6236, 0.2294], ["Ge", 0.8736, 0.1236, 0.2294], ["Ge", 0.8736, 0.6236, 0.2294], ["Si", 0.1264, 0.3764, 0.2294], ["Si", 0.1264, 0.8764, 0.2294], ["Si", 0.6264, 0.3764, 0.2294], ["Si", 0.6264, 0.8764, 0.2294], ["Si", 0.2486, 0.9986, 0.1843], ["Si", 0.2486, 0.4986, 0.1843], ["Si", 0.7486, 0.9986, 0.1843], ["Si", 0.7486, 0.4986, 0.1843], ["Ge", 0.0014, 0.2514, 0.1843], ["Ge", 0.0014, 0.7514, 0.1843], ["Ge", 0.5014, 0.2514, 0.1843], ["Ge", 0.5014, 0.7514, 0.1843], ["Ge", 0.1264, 0.1236, 0.1382], ["Ge", 0.3736, 0.3764, 0.1382], ["Ge", 0.1264, 0.6236, 0.1382], ["Ge", 0.3736, 0.8764, 0.1382], ["Ge", 0.6264, 0.1236, 0.1382], ["Ge", 0.8736, 0.3764, 0.1382], ["Ge", 0.6264, 0.6236, 0.1382], ["Ge", 0.8736, 0.8764, 0.1382], ["Ge", 0.9998, 0.0011, 0.0903], ["Ge", 0.2496, 0.2498, 0.0907], ["Ge", 0.0003, 0.4995, 0.0875], ["Ge", 0.2483, 0.752, 0.0903], ["Ge", 0.5043, 0.9993, 0.089], ["Ge", 0.7499, 0.25, 0.0881], ["Ge", 0.503, 0.4961, 0.0927], ["Ge", 0.7558, 0.7493, 0.0903], ["Ge", 0.3771, 0.1282, 0.0424], ["Ge", 0.375, 0.6184, 0.0476], ["Ge", 0.8763, 0.1225, 0.0402], ["Ge", 0.8726, 0.6252, 0.038], ["Si", 0.1305, 0.3737, 0.0429], ["Si", 0.1259, 0.8802, 0.0438], ["Si", 0.6245, 0.3801, 0.0433], ["Si", 0.6423, 0.8814, 0.0442], ["Si", 0.23, 0.0235, 0.0019], ["Si", 0.2702, 0.4824, 0.0012], ["Si", 0.7762, 0.9808, 0.9937], ["Si", 0.7195, 0.5191, 0.9966], ["Ge", 0.0205, 0.2367, 0.9934], ["Ge", 0.9902, 0.7768, 0.9932], ["Ge", 0.4796, 0.2799, 0.9945], ["Ge", 0.5255, 0.7326, 0.008], ["Sc", 0.0425, 0.404, 0.566], ["O", 0.391, 0.3368, 0.473], ["O", 0.0381, 0.0357, 0.8934], ["O", 0.5384, 0.4561, 0.5179], ["O", 0.7309, 0.6517, 0.6934], ["O", 0.7149, 0.0484, 0.9534], ["O", 0.2587, 0.4708, 0.8827], ["O", 0.5141, 0.2387, 0.9395], ["Sc", 0.3144, 0.4901, 0.7645], ["O", 0.1321, 0.4821, 0.7876], ["Sc", 0.2017, 0.0906, 0.9099], ["Sc", 0.4091, 0.3377, 0.8883], ["O", 0.9214, 0.7397, 0.5808], ["Sc", 0.9687, 0.5303, 0.8243], ["O", 0.2301, 0.5217, 0.7055], ["Sc", 0.4545, 0.852, 0.5577], ["O", 0.4187, 0.6709, 0.5488], ["O", 0.2536, 0.243, 0.8913], ["O", 0.1226, 0.2908, 0.6132], ["O", 0.45, 0.3883, 0.7354], ["O", 0.7953, 0.0638, 0.7123], ["O", 0.4377, 0.4858, 0.6225], ["Sc", 0.0319, 0.8889, 0.5567], ["Sc", 0.1666, 0.1963, 0.6704], ["O", 0.2013, 0.5658, 0.9677], ["Sc", 0.0476, 0.6679, 0.6286], ["O", 0.7851, 0.2383, 0.8759], ["Sc", 0.2433, 0.6377, 0.5488], ["O", 0.0441, 0.7577, 0.759], ["O", 0.3396, 0.2717, 0.6524], ["Sc", 0.1806, 0.7385, 0.8021], ["O", 0.9425, 0.5173, 0.602], ["Sc", 0.2488, 0.0961, 0.5403], ["O", 0.682, 0.0463, 0.8436], ["O", 0.4713, 0.7808, 0.9569], ["O", 0.2847, 0.9745, 0.9552], ["O", 0.4177, 0.7912, 0.6268], ["O", 0.1373, 0.0295, 0.5887], ["O", 0.0135, 0.1027, 0.6663], ["O", 0.817, 0.2852, 0.7456], ["Sc", 0.9805, 0.1471, 0.6011], ["O", 0.6103, 0.6978, 0.8715], ["O", 0.6233, 0.5986, 0.7801], ["O", 0.7782, 0.4534, 0.9558], ["O", 0.1668, 0.2339, 0.512], ["O", 0.875, 0.8839, 0.9763], ["O", 0.1704, 0.7224, 0.4987], ["O", 0.8443, 0.3954, 0.4743], ["Sc", 0.3245, 0.6338, 0.6622], ["O", 0.0967, 0.9955, 0.5062], ["Sc", 0.5005, 0.7189, 0.7637], ["Sc", 0.4951, 0.3684, 0.6747], ["O", 0.804, 0.8485, 0.7592], ["O", 0.9652, 0.5812, 0.6811], ["O", 0.9019, 0.874, 0.4873], ["Sc", 0.1178, 0.8746, 0.7136], ["O", 0.5239, 0.4772, 0.8863], ["O", 0.7143, 0.8862, 0.6456], ["Sc", 0.1914, 0.6161, 0.9051], ["O", 0.5977, 0.1241, 0.7703], ["Sc", 0.0639, 0.4729, 0.7242], ["Sc", 0.8829, 0.706, 0.7238], ["Sc", 0.4795, 0.271, 0.785], ["O", 0.643, 0.3675, 0.7994], ["O", 0.5091, 0.207, 0.8524], ["Sc", 0.6685, 0.9647, 0.748], ["Sc", 0.2583, 0.9008, 0.6248], ["Sc", 0.4939, 0.6367, 0.9127], ["O", 0.0751, 0.662, 0.8531], ["O", 0.4426, 0.0908, 0.5066], ["O", 0.8106, 0.2004, 0.6286], ["O", 0.4662, 0.6555, 0.7013], ["O", 0.3438, 0.6538, 0.787], ["Sc", 0.9676, 0.1741, 0.8605], ["Sc", 0.86, 0.3835, 0.9045], ["Sc", 0.9671, 0.1708, 0.7466], ["Sc", 0.3849, 0.883, 0.9111], ["O", 0.1614, 0.7859, 0.5842], ["O", 0.9279, 0.2756, 0.5581], ["Sc", 0.9378, 0.9169, 0.794], ["O", 0.9645, 0.8303, 0.6787], ["O", 0.3641, 0.0979, 0.7785], ["Sc", 0.6458, 0.5302, 0.8414], ["Sc", 0.7494, 0.2868, 0.5724], ["O", 0.9906, 0.5268, 0.5156], ["Sc", 0.3798, 0.9828, 0.7282], ["O", 0.1015, 0.8877, 0.8294], ["O", 0.2349, 0.4593, 0.5283], ["O", 0.3672, 0.8777, 0.4865], ["O", 0.686, 0.2355, 0.5083], ["O", 0.086, 0.2921, 0.7184], ["Sc", 0.8676, 0.9727, 0.6609], ["Sc", 0.7528, 0.8381, 0.5835], ["Sc", 0.5482, 0.5583, 0.5736], ["O", 0.6639, 0.6712, 0.6084], ["Sc", 0.0074, 0.8516, 0.8853], ["O", 0.6136, 0.6125, 0.9794], ["O", 0.3349, 0.7188, 0.8914], ["O", 0.6134, 0.8946, 0.5531], ["O", 0.3545, 0.24, 0.5667], ["Sc", 0.4867, 0.0358, 0.8299], ["O", 0.8893, 0.1053, 0.8047], ["O", 0.1974, 0.7627, 0.6687], ["O", 0.6857, 0.4103, 0.6821], ["O", 0.723, 0.4659, 0.5813], ["O", 0.9779, 0.2744, 0.9397], ["O", 0.193, 0.5521, 0.608], ["Sc", 0.6371, 0.1296, 0.9025], ["Sc", 0.5842, 0.7626, 0.6631], ["Sc", 0.6731, 0.8633, 0.8544], ["O", 0.1114, 0.1833, 0.8179], ["O", 0.8977, 0.9781, 0.591], ["O", 0.5352, 0.957, 0.8905], ["O", 0.2644, 0.8814, 0.7605], ["O", 0.3735, 0.0015, 0.5872], ["O", 0.8902, 0.5388, 0.763], ["O", 0.5547, 0.1963, 0.6728], ["Sc", 0.7298, 0.2022, 0.8084], ["O", 0.8587, 0.8571, 0.8524], ["Sc", 0.8493, 0.5903, 0.5503], ["O", 0.5316, 0.8854, 0.7154], ["Sc", 0.7299, 0.2206, 0.6864], ["Sc", 0.5042, 0.2539, 0.524], ["Sc", 0.7797, 0.54, 0.6453], ["Sc", 0.4525, 0.1525, 0.6167], ["Sc", 0.7242, 0.4632, 0.7482], ["O", 0.7455, 0.7054, 0.516], ["O", 0.8159, 0.5148, 0.8592], ["O", 0.3071, 0.9984, 0.8626], ["Sc", 0.202, 0.0313, 0.8047], ["O", 0.1397, 0.1251, 0.9798], ["O", 0.9993, 0.3694, 0.8572], ["O", 0.0576, 0.0125, 0.7533], ["O", 0.3699, 0.3938, 0.9776], ["Sc", 0.1808, 0.3504, 0.8416], ["O", 0.5774, 0.2376, 0.5841], ["O", 0.0509, 0.754, 0.9396], ["O", 0.259, 0.0159, 0.6805], ["O", 0.5599, 0.8764, 0.8005], ["Sc", 0.288, 0.38, 0.6018], ["O", 0.3472, 0.3609, 0.8131]]}, "definitions": "The barrier for holes is the channel's valence edge less the insulator's, and that for electrons is the insulator's conduction edge less the channel's. By our own rule, the glass's valence edge passes over one filled level for every 20 anions, which in oxides usually puts it 0.2 to 0.7 eV under the highest, and with nitrogen can put it further. Its conduction edge passes over up to as many empty levels that are spread over fewer than ten atoms.", "run_times": ["r²SCAN and HSE06 on the channel's crystal in our DFT code (8 atoms): 227 s on 16 vCPUs (AMD EPYC).", "melt, quench and vibrations of the glass with PET-MAD, 6 runs (105 atoms): 959 to 2,937 s each on 4 vCPUs (AMD EPYC, Intel Xeon).", "r²SCAN relaxation of the glass in our DFT code, 6 runs (105 atoms): 75 to 466 s each on 16 vCPUs (AMD EPYC, Intel Xeon).", "levels of the glass in our DFT code, once with HSE06 and twice with dielectric-dependent PBE0, 6 runs (105 atoms): 253 to 497 s each on 16 vCPUs (AMD EPYC).", "melt and quench of the insulator on the channel with PET-MAD, 10 runs (229 atoms): 1,100 to 5,242 s each on 16 vCPUs (AMD EPYC).", "r²SCAN relaxation of the stack in our DFT code, 10 runs (229 atoms): 213 to 710 s each on 16 vCPUs (AMD EPYC, Intel Xeon)."]}